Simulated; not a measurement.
{"formula": "BaZnMo2O8", "space_group": "P-3m1", "property": "band gap", "method": {"name": "HSE06, without phonons or spin–orbit coupling, but for the values that name the coupling", "program": "dft"}, "notes": ["HSE06's band edges were sought on its k-mesh, at points where the ground state's bands lie at or near their edges, and where its own levels pointed to a narrower gap. So a place that symmetry doesn't fix is usually taken from those bands, and is only rough.", "Coordinates of k are in the reciprocal axes of the conventional cell."], "structure": {"cell": {"a": 5.728, "c": 7.118}, "sites": [["Ba", "1a", 0, 0, 0], ["Zn", "1b", 0, 0, 0.5], ["Mo", "2d", "1/3", "2/3", 0.2471], ["O", "2d", "1/3", "2/3", 0.0014], ["O", "6i", 0.1626, 0.8374, 0.3195]], "relaxed_in": "r²SCAN", "starting_structure": "a calculated one from the Alexandria database"}, "values": {"band_gap_eV": 5.73, "gap_type": "indirect", "valence_top_at": "Γ", "conduction_bottom_at": "near k = (0, 0.44, 0.26)", "least_direct_gap_eV": 5.77, "least_direct_gap_at": "L", "band_gap_with_spin_orbit_eV": 5.73}, "ground_state": {"method": "r²SCAN", "program": "dft", "energy_above_hull_meV_per_atom": 33, "band_gap_eV": 4.55, "magnetic_order": "none"}, "notes_on_the_results": {"notes": ["Spin–orbit coupling doesn't change the gap in r²SCAN on this structure, and so is taken not to change HSE06's."], "on_the_method": {"known_error": "In our tests on 35 oxides of early transition metals to which it gave over 4 eV, HSE06's gap was always wider than the measured one, mostly an edge of absorption, by 1.0 eV on average."}}, "run_times": {"this_property": ["HSE06 single point with band energies (12 atoms, 36 k-points, bands at 4 k-points): 19 s on 16 vCPUs (AMD EPYC).", "r²SCAN+SOC single point with band energies (12 atoms, 4×4×4 k-mesh, with a search for the band edges over many further k-points): 11 s on 16 vCPUs (AMD EPYC).", "Together these used 8.0 vCPU-minutes.", "Of these, the runs added for a study of the band edges with spin–orbit coupling (methods run: r²SCAN+SOC) used 2.9 vCPU-minutes.", "A calculation may also rest on runs that weren't added for it."]}}